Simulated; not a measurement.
{"material": "amorphous Ta₃₈Ga₃₇Ti₂₅ oxide", "nominal_atomic_percent": {"Ga": 12.31, "O": 66.72, "Ta": 12.65, "Ti": 8.32}, "how_its_cells_were_made": "The learned potential PET-MAD-S 1.6 cooled 6 melts of about 96 atoms (starting temperature 3900 to 4300 K) at 86 to 95 K/ps, with its pressure corrected to DFT's, to 45% of their starting temperature, and then to 300 K in a few ps. VASP, in r²SCAN+rVV10 without spin, then relaxed each glass's atoms and volume at 0 K. Springs kept the hot anions from pairing. So fast a quench leaves more disorder than a real glass has, and the composition may really crystallise or unmix.", "cell": "Number 6 of 6. One cell's values scatter about the glass's.", "atoms_in_the_cell": {"Ga": 12, "O": 64, "Ta": 12, "Ti": 8}, "structure": {"method": "A learned potential's quench, last relaxed in r²SCAN+rVV10 by our DFT code.", "cubic_cell_side_angstrom": 10.554, "positions_angstrom": {"Ga": [[1.38, 10.08, 0.27], [9.29, 9.0, 5.62], [3.93, 9.04, 9.48], [10.12, 5.86, 5.65], [9.36, 4.68, 1.32], [2.42, 0.6, 4.45], [8.19, 6.56, 2.97], [6.18, 3.93, 1.65], [1.53, 4.74, 3.43], [6.96, 3.13, 7.24], [9.82, 2.62, 5.4], [8.31, 5.44, 8.66]], "O": [[8.1, 3.4, 8.8], [5.01, 3.4, 3.0], [5.39, 10.46, 0.88], [4.86, 7.99, 2.11], [9.95, 10.1, 6.95], [1.87, 4.5, 10.25], [7.8, 7.86, 5.83], [0.88, 1.24, 3.72], [8.3, 2.26, 6.34], [2.13, 3.12, 2.31], [7.06, 9.51, 7.78], [8.46, 8.83, 0.4], [1.39, 10.0, 9.0], [10.48, 3.98, 2.64], [8.9, 2.16, 3.85], [0.81, 7.09, 9.44], [3.53, 6.89, 10.39], [4.41, 0.22, 8.93], [9.83, 5.5, 7.54], [0.68, 6.25, 4.1], [7.75, 10.32, 5.29], [10.17, 9.04, 3.92], [8.55, 7.51, 8.94], [9.31, 2.84, 0.84], [3.26, 8.23, 7.95], [3.6, 0.1, 3.12], [0.33, 4.11, 5.47], [5.48, 7.38, 6.5], [7.79, 8.33, 2.86], [0.71, 1.77, 6.19], [9.31, 0.46, 1.98], [7.17, 5.02, 7.11], [2.46, 1.53, 7.75], [4.68, 5.67, 8.27], [2.73, 5.64, 2.16], [9.7, 5.32, 10.1], [7.63, 4.95, 2.11], [5.51, 5.21, 4.94], [5.91, 2.49, 5.65], [6.37, 0.82, 3.29], [3.89, 3.5, 7.0], [2.98, 9.22, 0.51], [3.95, 2.36, 0.2], [2.02, 8.29, 2.84], [9.88, 1.29, 9.12], [2.08, 5.49, 7.3], [7.31, 0.43, 9.81], [0.9, 3.48, 8.13], [9.59, 6.59, 1.69], [1.94, 9.71, 5.43], [0.05, 7.65, 6.03], [8.43, 5.75, 4.66], [1.08, 1.19, 0.87], [5.58, 8.94, 4.31], [5.74, 2.22, 8.34], [4.97, 10.54, 6.34], [2.76, 4.27, 4.81], [6.97, 5.68, 9.92], [2.98, 7.17, 5.3], [5.65, 8.16, 9.69], [3.32, 1.89, 5.37], [6.66, 2.55, 0.51], [0.23, 8.81, 0.97], [4.85, 4.86, 0.73]], "Ta": [[6.26, 9.15, 6.06], [2.0, 3.35, 6.57], [0.53, 0.63, 7.85], [3.08, 3.91, 0.92], [9.82, 7.4, 10.42], [5.22, 9.95, 2.74], [3.2, 7.46, 1.6], [4.3, 1.5, 7.25], [3.61, 6.73, 7.03], [1.42, 8.08, 4.63], [0.08, 1.96, 2.24], [8.34, 2.01, 10.0]], "Ti": [[6.84, 6.13, 5.74], [4.55, 3.61, 4.71], [5.27, 6.17, 9.87], [5.35, 1.27, 10.26], [7.39, 1.45, 4.67], [9.3, 9.25, 2.22], [0.8, 5.23, 8.73], [7.3, 8.98, 9.46]]}}, "density": {"method": "The volume that VASP's r²SCAN+rVV10 gave after the learned potential's quench.", "known_error": "It was 4% from the measured density (root mean square) in 45 oxide glasses and dense films.", "g_per_cm3": 6.24}, "thermal_conductivity": {"method": "Calculated by the harmonic theory of Allen and Feldman, in r²SCAN+rVV10 without spin, by our plane-wave PAW DFT code. That relaxed the cell's atoms again at its volume, to 0.003 eV/Å, and found its force constants by perturbation theory, at 500 eV and Γ. They were interpolated to 4×4×4 wavevectors, with the long-ranged forces of the Born charges. A mode's diffusivity sums its couplings to the others by the heat flux, and we gave that sum's delta function a Gaussian's standard deviation of 1.2 meV, which is four spacings of the lower half of the modes. The modes have Bose–Einstein statistics, and the structure is frozen at every temperature. Anharmonicity, the long free paths of sound waves, any electrons' heat and a film's interfaces are left out.", "known_error": "It usually reads low, and it failed its check on films. For about 55 bulk oxide glasses at room temperature, it gave a median 0.8 of the measured value, and 0.65 to 1.1 for eight in ten. About a quarter of those were measured as diffusivities, which we multiplied by our own heat capacities. For 19 oxide and nitride films the median was 0.8 too, but that range was 0.5 to 1.6, and it predicted the changes between one laboratory's films no better than assuming none. In–Zn and In–Ga–Zn oxides read 0.45 to 0.75, and no oxide of Hf or Zr could be checked. Other temperatures are nearly unchecked, and the cold values can be much lower still, as Si₃N₄'s was at 100 K.", "at_300_k_w_per_m_k": 0.822, "along_x_y_and_z_at_300_k_w_per_m_k": [0.824, 0.806, 0.837], "by_temperature_w_per_m_k": {"100 K": 0.405, "150 K": 0.561, "200 K": 0.676, "250 K": 0.76, "300 K": 0.822, "400 K": 0.903, "500 K": 0.949, "600 K": 0.978}}, "dielectric_response": {"method": "Perturbation theory in r²SCAN+rVV10 by our DFT code, on a shifted 2×2×2 mesh, with the ions' part from the harmonic modes at Γ. One soft mode can dominate that part in a cell.", "known_error": "These weren't themselves checked against measurements. In 356 oxide cells both constants were a median 2% above those of a method in VASP, whose static constant erred by about 25% against measured oxides. That one was 1.6 to 1.8 times too high for five of nine films with much La or Zr, and only 0.4 to 0.6 of the four highest measured constants, those of Nb₂O₅, SrTa₂O₆, LaLuO₃ and a bismuth borate.", "electronic_dielectric_constant": 4.41, "static_dielectric_constant": 19.2, "mean_born_charges_e": {"Ga": 3.35, "O": -2.37, "Ta": 5.99, "Ti": 4.92}}, "run_times": ["r²SCAN+rVV10 relaxation, perturbation theory with a field and Allen–Feldman sums in our DFT code (96 atoms): 652 s on 16 vCPUs (AMD EPYC)."]}